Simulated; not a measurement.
{"material": "amorphous Al₂O₃ on AlGaAs₂", "family": "amorphous insulators on silicon, germanium and other cubic channels", "design": {"channel": "AlGaAs2", "host": "Al", "guest": null, "share": 0.3, "nitrogen": 0}, "what": "one periodic stack of amorphous Al₂O₃ and AlGaAs₂(001), with two interfaces", "formula": "Al86Ga24As40O105", "method": "A stack is periodic, with two abrupt interfaces on AlGaAs₂(001), and has no native oxide, interlayer, hydrogen or fixed charge. Both of the channel's faces end in Al and Ga. The insulator has just enough extra anions to take the electrons of the faces' cut bonds. The channel is an unstrained, ordered cell of eight atoms, and not a random alloy. The insulator was melted and quenched between the faces by the learned potential PET-MAD, with every mass set to 25 u, under restraints that keep the channel whole, its back bonds free of anions, the anions apart and the film unpolarised. Then r²SCAN relaxed it for up to about eight steps at one k-point, with the channel's inner planes held, and lined up the two sides by the potentials at their atoms. The insulator's edges are medians over 6 cells of the glass alone, which PET-MAD quenched and r²SCAN relaxed. They are from PBE0 with 1/ε∞ of exact exchange, in one snapshot of PET-MAD's zero-point and 300 K vibrations. The channel's edges are HSE06's at r²SCAN's lattice, with the valence edge raised as spin–orbit coupling raises r²SCAN's. The code is our DFT code, but for the channel's lattice and spin–orbit shift and the glass's ε∞, which are VASP's.", "check_against_measurements": {"summary": "This method failed its check, against internal photoemission from one group on 12 channels and photoemission from seven groups on silicon. Between channels, a change in the insulator's conduction edge over the channel's valence edge was 0.68 eV off (root mean square), where 0.5 was allowed and predicting no change gives 0.70. A change of insulator was 0.69 eV off for electrons, against 0.64, and 0.87 for holes, against 0.92. Without silica, both were about twice as far off as predicting no change. Against internal photoemission, the conduction edges of insulators other than silica lay 0.5 eV too low on silicon, on average, and 0.5 eV too high on germanium. Barriers for holes were 0.7 eV too high on average, and Al₂O₃'s and HfO₂'s on silicon 0.9 to 2.3 eV too high. Nine of the alloy channels weren't compared, SiGe among them. The channel's gap, which the barrier for electrons subtracts, is unchecked, as are the density, the permittivity and the bonds.", "properties": {}}, "caveats": ["The potential feels no long-range field, and it sets where the ions near the interface end up, and so the interface's dipole. Melting eight pairs again in r²SCAN moved their mean barriers by up to 0.7 eV, and the standard errors leave that out.", "A stack has a gap if r²SCAN gives it over 0.3 eV at its one k-point. The others are averaged in, and the mean is unsound if they are the majority.", "By our own rule, a cell is partly crystallised if its cations' strongest Bragg peak is over half a perfect crystal's. Glassy ones have 0.15 to 0.4 of it, and some lie between.", "The hybrid's gaps of these glasses can miss those of real films by about 2 eV either way. Silica's is 9.9 eV against a measured 8.9 (Afanas'ev and Stesmans, 2000)."], "this_stack": {"electron_barrier_ev": 1.896, "hole_barrier_ev": 3.618, "r2scan_gap_at_one_k_point_ev": 1.753}, "mean_of_all_stacks": {"electron_barrier_ev": 1.497, "hole_barrier_ev": 4.017, "percent_with_a_gap": 100.0}, "partly_crystallised": false, "strongest_bragg_peak_of_the_cations": 0.239, "mean_atom_of_the_channel_faces": {"bonds_to_insulator_anions": 2.0, "bonds_to_insulator_cations": 0.312, "bonds_along_the_face": 0.0, "share_with_under_four_bonds": 0.125}, "largest_force_left_ev_angstrom": 0.032, "quench_ps": 13.8, "structure_from_learned_potential": {"lattice_angstrom": [[11.347, 0.0, 0.0], [0.0, 11.347, 0.0], [0.0, 0.0, 31.307]], "sites_fractional": [["Al", 0.0324, 0.0161, 0.459], ["Ga", 0.2448, 0.2352, 0.4423], ["Al", 0.005, 0.5316, 0.4594], ["Ga", 0.2266, 0.7293, 0.4556], ["Al", 0.4876, 0.0316, 0.4626], ["Ga", 0.7038, 0.2185, 0.4412], ["Al", 0.5307, 0.518, 0.4585], ["Ga", 0.7423, 0.7494, 0.4482], ["As", 0.1173, 0.3852, 0.4119], ["As", 0.3809, 0.1208, 0.4016], ["As", 0.1275, 0.8763, 0.409], ["As", 0.3765, 0.6207, 0.4141], ["As", 0.6226, 0.3855, 0.405], ["As", 0.8772, 0.1207, 0.4123], ["As", 0.6114, 0.8906, 0.4132], ["As", 0.8809, 0.6345, 0.406], ["Al", 0.9972, 0.2536, 0.3647], ["Ga", 0.2494, 0.9949, 0.3611], ["Al", 0.0043, 0.7562, 0.3618], ["Ga", 0.2504, 0.5011, 0.3648], ["Al", 0.5013, 0.2533, 0.3601], ["Ga", 0.7469, 0.9977, 0.3644], ["Al", 0.4968, 0.7538, 0.3661], ["Ga", 0.758, 0.5061, 0.3615], ["As", 0.1246, 0.125, 0.3171], ["As", 0.3754, 0.375, 0.3171], ["As", 0.1246, 0.625, 0.3171], ["As", 0.3754, 0.875, 0.3171], ["As", 0.6246, 0.125, 0.3171], ["As", 0.8754, 0.375, 0.3171], ["As", 0.6246, 0.625, 0.3171], ["As", 0.8754, 0.875, 0.3171], ["Al", 0.0, 0.0, 0.2718], ["Ga", 0.25, 0.25, 0.2718], ["Al", 0.0, 0.5, 0.2718], ["Ga", 0.25, 0.75, 0.2718], ["Al", 0.5, 0.0, 0.2718], ["Ga", 0.75, 0.25, 0.2718], ["Al", 0.5, 0.5, 0.2718], ["Ga", 0.75, 0.75, 0.2718], ["As", 0.1246, 0.375, 0.2265], ["As", 0.3754, 0.125, 0.2265], ["As", 0.1246, 0.875, 0.2265], ["As", 0.3754, 0.625, 0.2265], ["As", 0.6246, 0.375, 0.2265], ["As", 0.8754, 0.125, 0.2265], ["As", 0.6246, 0.875, 0.2265], ["As", 0.8754, 0.625, 0.2265], ["Al", 0.0, 0.25, 0.1812], ["Ga", 0.25, 0.0, 0.1812], ["Al", 0.0, 0.75, 0.1812], ["Ga", 0.25, 0.5, 0.1812], ["Al", 0.5, 0.25, 0.1812], ["Ga", 0.75, 0.0, 0.1812], ["Al", 0.5, 0.75, 0.1812], ["Ga", 0.75, 0.5, 0.1812], ["As", 0.1246, 0.125, 0.1359], ["As", 0.3754, 0.375, 0.1359], ["As", 0.1246, 0.625, 0.1359], ["As", 0.3754, 0.875, 0.1359], ["As", 0.6246, 0.125, 0.1359], ["As", 0.8754, 0.375, 0.1359], ["As", 0.6246, 0.625, 0.1359], ["As", 0.8754, 0.875, 0.1359], ["Al", 0.0006, 0.9992, 0.0911], ["Ga", 0.2566, 0.2457, 0.0882], ["Al", 0.995, 0.5022, 0.09], ["Ga", 0.2551, 0.7497, 0.091], ["Al", 0.4906, 0.0064, 0.0892], ["Ga", 0.746, 0.2582, 0.0904], ["Al", 0.5031, 0.4953, 0.0916], ["Ga", 0.75, 0.7543, 0.0899], ["As", 0.1142, 0.3654, 0.0457], ["As", 0.3874, 0.1315, 0.0358], ["As", 0.1293, 0.8784, 0.0469], ["As", 0.3932, 0.6335, 0.0497], ["As", 0.615, 0.3672, 0.0426], ["As", 0.8698, 0.1207, 0.0471], ["As", 0.6138, 0.8766, 0.0456], ["As", 0.8826, 0.6384, 0.0415], ["Al", 0.0055, 0.2207, 0.0004], ["Ga", 0.2297, 0.0172, 0.9985], ["Al", 0.0348, 0.7482, 0.9951], ["Ga", 0.2433, 0.512, 0.018], ["Al", 0.5318, 0.2137, 0.9715], ["Ga", 0.7296, 0.0091, 0.0021], ["Al", 0.5268, 0.7627, 0.9865], ["Ga", 0.7088, 0.5413, 0.0143], ["Al", 0.6289, 0.7017, 0.5218], ["Al", 0.5759, 0.2851, 0.7027], ["Al", 0.2322, 0.525, 0.7768], ["O", 0.3385, 0.9055, 0.7649], ["O", 0.767, 0.9176, 0.9535], ["Al", 0.7969, 0.1783, 0.7612], ["Al", 0.6143, 0.9027, 0.5772], ["O", 0.7481, 0.6036, 0.6517], ["O", 0.7583, 0.7931, 0.504], ["O", 0.9272, 0.4751, 0.7767], ["O", 0.0928, 0.9642, 0.8761], ["O", 0.6645, 0.382, 0.6726], ["O", 0.5975, 0.7532, 0.6073], ["Al", 0.4503, 0.1073, 0.6279], ["Al", 0.6753, 0.7703, 0.7405], ["O", 0.1489, 0.8473, 0.6445], ["Al", 0.8181, 0.969, 0.6899], ["Al", 0.0345, 0.0672, 0.7352], ["Al", 0.7014, 0.615, 0.918], ["Al", 0.8488, 0.7116, 0.6703], ["Al", 0.3707, 0.6275, 0.6797], ["O", 0.8185, 0.6378, 0.8155], ["O", 0.3302, 0.4406, 0.5698], ["Al", 0.0015, 0.9458, 0.6358], ["O", 0.5335, 0.8267, 0.5362], ["O", 0.8979, 0.4548, 0.5833], ["Al", 0.3034, 0.8701, 0.6457], ["O", 0.4967, 0.6129, 0.5446], ["O", 0.0808, 0.4761, 0.9238], ["O", 0.7398, 0.2249, 0.8849], ["Al", 0.2619, 0.6459, 0.952], ["O", 0.7503, 0.2363, 0.6], ["O", 0.6058, 0.0184, 0.8851], ["Al", 0.9637, 0.5427, 0.8961], ["Al", 0.7584, 0.3788, 0.871], ["O", 0.2093, 0.6004, 0.668], ["Al", 0.0709, 0.7164, 0.6343], ["O", 0.3454, 0.2328, 0.4948], ["O", 0.1956, 0.8072, 0.8356], ["Al", 0.023, 0.3639, 0.7559], ["O", 0.3759, 0.7842, 0.6869], ["O", 0.2685, 0.5583, 0.8301], ["O", 0.7583, 0.6279, 0.7321], ["O", 0.8535, 0.6291, 0.917], ["Al", 0.8991, 0.907, 0.9229], ["Al", 0.4543, 0.0052, 0.9045], ["Al", 0.0773, 0.9004, 0.8234], ["O", 0.1039, 0.1171, 0.9793], ["O", 0.5428, 0.2102, 0.6542], ["Al", 0.4447, 0.8333, 0.7368], ["O", 0.9399, 0.174, 0.5689], ["O", 0.142, 0.6433, 0.5875], ["O", 0.3213, 0.1563, 0.7747], ["O", 0.6348, 0.6414, 0.9725], ["O", 0.4475, 0.3214, 0.7328], ["Al", 0.6222, 0.3141, 0.6166], ["O", 0.1779, 0.0662, 0.7135], ["Al", 0.0948, 0.0699, 0.9224], ["Al", 0.0766, 0.0891, 0.5738], ["Al", 0.3181, 0.2162, 0.8982], ["O", 0.5918, 0.4677, 0.6007], ["Al", 0.8122, 0.174, 0.932], ["O", 0.1717, 0.2176, 0.5528], ["O", 0.8115, 0.8678, 0.8768], ["O", 0.9703, 0.2831, 0.6467], ["Al", 0.49, 0.5558, 0.7518], ["O", 0.306, 0.4986, 0.9608], ["Al", 0.249, 0.5401, 0.6088], ["O", 0.4716, 0.4663, 0.8029], ["O", 0.1758, 0.4033, 0.6209], ["Al", 0.4849, 0.4576, 0.558], ["O", 0.9563, 0.7135, 0.5424], ["Al", 0.6522, 0.1294, 0.8464], ["O", 0.9312, 0.2715, 0.9527], ["Al", 0.2276, 0.8747, 0.8912], ["O", 0.9308, 0.7948, 0.631], ["Al", 0.034, 0.3347, 0.9136], ["Al", 0.2285, 0.1206, 0.661], ["O", 0.5354, 0.8839, 0.944], ["O", 0.9536, 0.9358, 0.4932], ["O", 0.5489, 0.0356, 0.8049], ["O", 0.1056, 0.0756, 0.6304], ["O", 0.6705, 0.4759, 0.8991], ["O", 0.6211, 0.7372, 0.8931], ["Al", 0.0976, 0.3423, 0.6635], ["O", 0.9678, 0.7984, 0.8081], ["O", 0.1071, 0.6138, 0.7633], ["O", 0.1493, 0.1166, 0.4709], ["O", 0.6317, 0.475, 0.7516], ["O", 0.379, 0.9997, 0.5012], ["Al", 0.1088, 0.6957, 0.5342], ["O", 0.9273, 0.064, 0.9216], ["O", 0.9048, 0.4964, 0.4965], ["O", 0.2186, 0.2652, 0.6903], ["Al", 0.9754, 0.6276, 0.7994], ["O", 0.3517, 0.8384, 0.5911], ["O", 0.0586, 0.4312, 0.7071], ["Al", 0.6679, 0.5275, 0.694], ["O", 0.5808, 0.159, 0.4786], ["Al", 0.2485, 0.0209, 0.7603], ["Al", 0.2504, 0.1199, 0.5162], ["Al", 0.3957, 0.4857, 0.8502], ["Al", 0.179, 0.6648, 0.8554], ["O", 0.3984, 0.7209, 0.9568], ["O", 0.2303, 0.9797, 0.937], ["O", 0.381, 0.6213, 0.6211], ["O", 0.7278, 0.8494, 0.7875], ["O", 0.428, 0.143, 0.9348], ["O", 0.3638, 0.3645, 0.8858], ["O", 0.0033, 0.8298, 0.9505], ["Al", 0.6688, 0.8871, 0.9093], ["O", 0.9854, 0.9539, 0.5766], ["Al", 0.2573, 0.307, 0.5862], ["O", 0.3497, 0.015, 0.6589], ["Al", 0.8186, 0.0872, 0.5898], ["Al", 0.6658, 0.6062, 0.6049], ["O", 0.3346, 0.5658, 0.7382], ["O", 0.3868, 0.8692, 0.8837], ["Al", 0.8765, 0.5634, 0.5453], ["O", 0.7322, 0.6187, 0.5549], ["Al", 0.8977, 0.3082, 0.5988], ["O", 0.5143, 0.3574, 0.9577], ["Al", 0.0979, 0.5795, 0.7072], ["O", 0.5345, 0.0187, 0.5964], ["O", 0.58, 0.9059, 0.7311], ["O", 0.5148, 0.5706, 0.6926], ["Al", 0.4273, 0.4512, 0.9309], ["Al", 0.6619, 0.9872, 0.7714], ["O", 0.5086, 0.4164, 0.4997], ["O", 0.0388, 0.6038, 0.8505], ["O", 0.4369, 0.58, 0.8931], ["O", 0.3223, 0.1965, 0.6179], ["O", 0.7563, 0.9584, 0.5627], ["O", 0.7683, 0.8238, 0.6961], ["O", 0.5421, 0.2431, 0.8278], ["O", 0.6651, 0.255, 0.7493], ["Al", 0.8192, 0.7932, 0.827], ["O", 0.1518, 0.6463, 0.9909], ["O", 0.2107, 0.7169, 0.9067], ["Al", 0.3144, 0.8989, 0.54], ["O", 0.2047, 0.0047, 0.5502], ["O", 0.7632, 0.1004, 0.808], ["O", 0.2363, 0.7801, 0.5145], ["O", 0.6823, 0.1468, 0.9671], ["O", 0.9145, 0.3947, 0.8794], ["O", 0.3607, 0.1016, 0.8622], ["O", 0.1169, 0.6212, 0.482], ["O", 0.6233, 0.6361, 0.4693], ["O", 0.101, 0.0083, 0.784], ["O", 0.518, 0.2871, 0.5654], ["Al", 0.4935, 0.2629, 0.5109], ["Al", 0.5897, 0.3538, 0.7897], ["Al", 0.4556, 0.7206, 0.5837], ["O", 0.7263, 0.3992, 0.8162], ["Al", 0.4345, 0.132, 0.8135], ["Al", 0.7696, 0.522, 0.7801], ["O", 0.8452, 0.0232, 0.6396], ["O", 0.5285, 0.7081, 0.7587], ["O", 0.9904, 0.6506, 0.6803], ["O", 0.1516, 0.2189, 0.9042], ["Al", 0.2981, 0.2828, 0.7395], ["O", 0.7597, 0.0542, 0.7304], ["Al", 0.4643, 0.7435, 0.9049], ["O", 0.1879, 0.3725, 0.771], ["O", 0.9708, 0.9681, 0.7005], ["O", 0.9568, 0.2132, 0.7521], ["Al", 0.8843, 0.8693, 0.537]]}, "structure_after_r2scan": {"lattice_angstrom": [[11.347, 0.0, 0.0], [0.0, 11.347, 0.0], [0.0, 0.0, 31.307]], "sites_fractional": [["Al", 0.029, 0.0128, 0.4579], ["Ga", 0.2421, 0.2331, 0.4422], ["Al", 0.0025, 0.5273, 0.4584], ["Ga", 0.2249, 0.7256, 0.4551], ["Al", 0.4857, 0.0275, 0.4624], ["Ga", 0.7051, 0.2161, 0.4424], ["Al", 0.5288, 0.5142, 0.458], ["Ga", 0.7409, 0.7462, 0.448], ["As", 0.1162, 0.3823, 0.4118], ["As", 0.3791, 0.1195, 0.4018], ["As", 0.1272, 0.8733, 0.4089], ["As", 0.3751, 0.6186, 0.414], ["As", 0.6234, 0.3817, 0.4054], ["As", 0.8759, 0.1193, 0.4119], ["As", 0.6108, 0.8882, 0.4133], ["As", 0.8794, 0.6327, 0.4059], ["Al", 0.9962, 0.2521, 0.3644], ["Ga", 0.2483, 0.9936, 0.3611], ["Al", 0.003, 0.7546, 0.3617], ["Ga", 0.2492, 0.4995, 0.3646], ["Al", 0.5005, 0.2518, 0.3603], ["Ga", 0.7457, 0.9967, 0.3642], ["Al", 0.496, 0.7521, 0.366], ["Ga", 0.7569, 0.5042, 0.3615], ["As", 0.1246, 0.125, 0.3171], ["As", 0.3754, 0.375, 0.3171], ["As", 0.1246, 0.625, 0.3171], ["As", 0.3754, 0.875, 0.3171], ["As", 0.6246, 0.125, 0.3171], ["As", 0.8754, 0.375, 0.3171], ["As", 0.6246, 0.625, 0.3171], ["As", 0.8754, 0.875, 0.3171], ["Al", 0.0, 0.0, 0.2718], ["Ga", 0.25, 0.25, 0.2718], ["Al", 0.0, 0.5, 0.2718], ["Ga", 0.25, 0.75, 0.2718], ["Al", 0.5, 0.0, 0.2718], ["Ga", 0.75, 0.25, 0.2718], ["Al", 0.5, 0.5, 0.2718], ["Ga", 0.75, 0.75, 0.2718], ["As", 0.1246, 0.375, 0.2265], ["As", 0.3754, 0.125, 0.2265], ["As", 0.1246, 0.875, 0.2265], ["As", 0.3754, 0.625, 0.2265], ["As", 0.6246, 0.375, 0.2265], ["As", 0.8754, 0.125, 0.2265], ["As", 0.6246, 0.875, 0.2265], ["As", 0.8754, 0.625, 0.2265], ["Al", 0.0, 0.25, 0.1812], ["Ga", 0.25, 0.0, 0.1812], ["Al", 0.0, 0.75, 0.1812], ["Ga", 0.25, 0.5, 0.1812], ["Al", 0.5, 0.25, 0.1812], ["Ga", 0.75, 0.0, 0.1812], ["Al", 0.5, 0.75, 0.1812], ["Ga", 0.75, 0.5, 0.1812], ["As", 0.1246, 0.125, 0.1359], ["As", 0.3754, 0.375, 0.1359], ["As", 0.1246, 0.625, 0.1359], ["As", 0.3754, 0.875, 0.1359], ["As", 0.6246, 0.125, 0.1359], ["As", 0.8754, 0.375, 0.1359], ["As", 0.6246, 0.625, 0.1359], ["As", 0.8754, 0.875, 0.1359], ["Al", 0.0019, 0.997, 0.0904], ["Ga", 0.2576, 0.2435, 0.0878], ["Al", 0.9964, 0.4995, 0.0896], ["Ga", 0.2559, 0.7481, 0.0913], ["Al", 0.4929, 0.003, 0.0885], ["Ga", 0.7468, 0.2561, 0.09], ["Al", 0.5046, 0.4947, 0.0911], ["Ga", 0.7518, 0.7518, 0.09], ["As", 0.112, 0.358, 0.0446], ["As", 0.3877, 0.1271, 0.0347], ["As", 0.1298, 0.8731, 0.0462], ["As", 0.3916, 0.6315, 0.0486], ["As", 0.6149, 0.3641, 0.0422], ["As", 0.8675, 0.1147, 0.0462], ["As", 0.6126, 0.8674, 0.0453], ["As", 0.8843, 0.6352, 0.0415], ["Al", 0.005, 0.2094, 0.9988], ["Ga", 0.2313, 0.0088, 0.9971], ["Al", 0.036, 0.7408, 0.9948], ["Ga", 0.2424, 0.5048, 0.0178], ["Al", 0.5305, 0.1995, 0.9689], ["Ga", 0.7276, 0.9989, 0.0014], ["Al", 0.5262, 0.7568, 0.9842], ["Ga", 0.7101, 0.5369, 0.0146], ["Al", 0.6269, 0.6963, 0.5212], ["Al", 0.5711, 0.2758, 0.7016], ["Al", 0.2278, 0.5135, 0.7751], ["O", 0.3359, 0.8958, 0.764], ["O", 0.7657, 0.9052, 0.9532], ["Al", 0.7928, 0.1675, 0.7599], ["Al", 0.6111, 0.8967, 0.5765], ["O", 0.7438, 0.5949, 0.6506], ["O", 0.7567, 0.7885, 0.504], ["O", 0.9226, 0.4616, 0.7759], ["O", 0.094, 0.9503, 0.8744], ["O", 0.6608, 0.3724, 0.6718], ["O", 0.5943, 0.7477, 0.6071], ["Al", 0.4446, 0.1007, 0.6263], ["Al", 0.6723, 0.7589, 0.7396], ["O", 0.1442, 0.8376, 0.6436], ["Al", 0.8134, 0.9588, 0.6884], ["Al", 0.0307, 0.0547, 0.7337], ["Al", 0.7027, 0.6041, 0.9187], ["Al", 0.8453, 0.7014, 0.6694], ["Al", 0.3685, 0.6177, 0.6787], ["O", 0.8145, 0.6255, 0.8147], ["O", 0.3262, 0.4347, 0.5695], ["Al", 0.9959, 0.9399, 0.635], ["O", 0.5307, 0.8201, 0.5359], ["O", 0.894, 0.4475, 0.5815], ["Al", 0.2988, 0.861, 0.645], ["O", 0.4953, 0.6068, 0.5445], ["O", 0.0801, 0.4614, 0.9224], ["O", 0.7372, 0.2121, 0.8838], ["Al", 0.2633, 0.6354, 0.9512], ["O", 0.7445, 0.2302, 0.5986], ["O", 0.6033, 0.0062, 0.8839], ["Al", 0.9623, 0.5289, 0.8954], ["Al", 0.7565, 0.3665, 0.8703], ["O", 0.2111, 0.5832, 0.6678], ["Al", 0.0616, 0.7116, 0.631], ["O", 0.3412, 0.2291, 0.4947], ["O", 0.1939, 0.792, 0.8341], ["Al", 0.0187, 0.3526, 0.754], ["O", 0.3718, 0.7749, 0.6863], ["O", 0.2625, 0.5418, 0.8289], ["O", 0.7559, 0.6166, 0.7312], ["O", 0.8551, 0.6172, 0.9175], ["Al", 0.8963, 0.8927, 0.9222], ["Al", 0.4534, 0.9886, 0.9051], ["Al", 0.0759, 0.8863, 0.822], ["O", 0.103, 0.1046, 0.9781], ["O", 0.5369, 0.2029, 0.6529], ["Al", 0.4417, 0.8221, 0.7362], ["O", 0.9336, 0.1657, 0.5677], ["O", 0.1382, 0.636, 0.5866], ["O", 0.3167, 0.1455, 0.7737], ["O", 0.6377, 0.6358, 0.9728], ["O", 0.4416, 0.31, 0.7311], ["Al", 0.6167, 0.3076, 0.6158], ["O", 0.1742, 0.0558, 0.7122], ["Al", 0.0931, 0.0542, 0.921], ["Al", 0.0711, 0.0816, 0.5726], ["Al", 0.3148, 0.1983, 0.8966], ["O", 0.5872, 0.4612, 0.6003], ["Al", 0.8115, 0.1603, 0.9303], ["O", 0.1652, 0.211, 0.5517], ["O", 0.8074, 0.853, 0.8764], ["O", 0.9618, 0.2759, 0.6453], ["Al", 0.4869, 0.545, 0.7511], ["O", 0.3069, 0.4885, 0.961], ["Al", 0.245, 0.5322, 0.6088], ["O", 0.4677, 0.4523, 0.8017], ["O", 0.1686, 0.395, 0.6192], ["Al", 0.4808, 0.4514, 0.5574], ["O", 0.9541, 0.7075, 0.5422], ["Al", 0.6483, 0.1168, 0.8452], ["O", 0.9306, 0.2577, 0.951], ["Al", 0.2283, 0.8613, 0.8892], ["O", 0.9228, 0.7888, 0.6301], ["Al", 0.0328, 0.3204, 0.9115], ["Al", 0.2232, 0.1121, 0.6595], ["O", 0.5342, 0.885, 0.946], ["O", 0.9524, 0.932, 0.4927], ["O", 0.5464, 0.0229, 0.8037], ["O", 0.0995, 0.0687, 0.6294], ["O", 0.6737, 0.4648, 0.8997], ["O", 0.6165, 0.7257, 0.8949], ["Al", 0.0906, 0.3328, 0.6616], ["O", 0.9652, 0.7848, 0.8072], ["O", 0.1019, 0.6012, 0.7614], ["O", 0.1471, 0.1126, 0.4696], ["O", 0.6281, 0.4642, 0.751], ["O", 0.3768, 0.996, 0.5012], ["Al", 0.1066, 0.6897, 0.5332], ["O", 0.9259, 0.0495, 0.92], ["O", 0.9009, 0.4931, 0.4952], ["O", 0.2112, 0.2556, 0.6889], ["Al", 0.9711, 0.614, 0.7982], ["O", 0.3478, 0.8325, 0.5905], ["O", 0.051, 0.4211, 0.7053], ["Al", 0.6648, 0.5176, 0.693], ["O", 0.5781, 0.1553, 0.4782], ["Al", 0.2443, 0.0099, 0.7589], ["Al", 0.2463, 0.1145, 0.5154], ["Al", 0.3887, 0.4669, 0.8484], ["Al", 0.1756, 0.6501, 0.8543], ["O", 0.4024, 0.7073, 0.9537], ["O", 0.2309, 0.966, 0.9355], ["O", 0.3777, 0.6156, 0.6201], ["O", 0.7259, 0.8382, 0.7866], ["O", 0.4242, 0.1286, 0.9337], ["O", 0.3581, 0.348, 0.8848], ["O", 0.0045, 0.8212, 0.9498], ["Al", 0.6648, 0.8772, 0.9095], ["O", 0.9828, 0.9451, 0.576], ["Al", 0.252, 0.3006, 0.5846], ["O", 0.3445, 0.0069, 0.6572], ["Al", 0.811, 0.082, 0.5891], ["Al", 0.661, 0.5998, 0.6039], ["O", 0.3325, 0.557, 0.7382], ["O", 0.3881, 0.8526, 0.8828], ["Al", 0.8732, 0.558, 0.5442], ["O", 0.7294, 0.6129, 0.5544], ["Al", 0.8921, 0.3011, 0.597], ["O", 0.5127, 0.3431, 0.9555], ["Al", 0.0944, 0.5684, 0.7049], ["O", 0.5317, 0.0125, 0.5958], ["O", 0.5772, 0.894, 0.73], ["O", 0.5117, 0.5608, 0.692], ["Al", 0.4223, 0.4351, 0.9295], ["Al", 0.6593, 0.9754, 0.7703], ["O", 0.5053, 0.4122, 0.4992], ["O", 0.0352, 0.5903, 0.8493], ["O", 0.4336, 0.5614, 0.8905], ["O", 0.3165, 0.1896, 0.6166], ["O", 0.7527, 0.953, 0.5618], ["O", 0.7665, 0.8131, 0.6958], ["O", 0.5375, 0.2302, 0.8266], ["O", 0.6608, 0.2442, 0.7481], ["Al", 0.8166, 0.7809, 0.826], ["O", 0.1538, 0.6396, 0.9904], ["O", 0.2115, 0.7028, 0.9052], ["Al", 0.3107, 0.8945, 0.5394], ["O", 0.1998, 0.9989, 0.549], ["O", 0.7595, 0.09, 0.8068], ["O", 0.2338, 0.7748, 0.5142], ["O", 0.6815, 0.1353, 0.9659], ["O", 0.9131, 0.3815, 0.8778], ["O", 0.358, 0.0849, 0.8608], ["O", 0.1145, 0.6175, 0.481], ["O", 0.6215, 0.6323, 0.4688], ["O", 0.0965, 0.9944, 0.7823], ["O", 0.5133, 0.2818, 0.5647], ["Al", 0.4896, 0.2588, 0.51], ["Al", 0.5864, 0.3414, 0.7889], ["Al", 0.4523, 0.7153, 0.5828], ["O", 0.7213, 0.3881, 0.8159], ["Al", 0.4305, 0.1175, 0.8121], ["Al", 0.7658, 0.5093, 0.7794], ["O", 0.8384, 0.0166, 0.6386], ["O", 0.5262, 0.6972, 0.7585], ["O", 0.9889, 0.6404, 0.677], ["O", 0.1489, 0.2037, 0.9026], ["Al", 0.2926, 0.2711, 0.7378], ["O", 0.7569, 0.0425, 0.7296], ["Al", 0.4595, 0.72, 0.9005], ["O", 0.1826, 0.361, 0.769], ["O", 0.9669, 0.9574, 0.6984], ["O", 0.9534, 0.2011, 0.7505], ["Al", 0.882, 0.8645, 0.5362]]}, "definitions": "The barrier for holes is the channel's valence edge less the insulator's, and that for electrons is the insulator's conduction edge less the channel's. By our own rule, the glass's valence edge passes over one filled level for every 20 anions, which in oxides usually puts it 0.2 to 0.7 eV under the highest, and with nitrogen can put it further. Its conduction edge passes over up to as many empty levels that are spread over fewer than ten atoms.", "run_times": ["r²SCAN and HSE06 on the channel's crystal in our DFT code (8 atoms): 41 s on 16 vCPUs (AMD EPYC).", "melt, quench and vibrations of the glass with PET-MAD, 6 runs (125 atoms): 1,840 to 2,189 s each on 4 vCPUs (Intel Xeon).", "r²SCAN relaxation of the glass in our DFT code, 6 runs (125 atoms): 111 to 282 s each on 16 vCPUs (AMD EPYC, Intel Xeon).", "levels of the glass in our DFT code, once with HSE06 and twice with dielectric-dependent PBE0, 6 runs (125 atoms): 141 to 354 s each on 16 vCPUs (AMD EPYC, Intel Xeon).", "melt and quench of the insulator on the channel with PET-MAD, 10 runs (255 atoms): 1,080 to 1,514 s each on 16 vCPUs (AMD EPYC).", "r²SCAN relaxation of the stack in our DFT code, 10 runs (255 atoms): 149 to 390 s each on 16 vCPUs (AMD EPYC, Intel Xeon)."]}